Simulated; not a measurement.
{"formula": "MgTi2Pd3", "space_group": "P4/mmm", "property": "electric field gradients and quadrupole couplings", "method": {"name": "r²SCAN", "program": "our DFT code", "known_error": "In our tests on 74 crystals, none a known magnet or with a U, 83 quadrupole couplings lay typically 10% from the measured ones, but small ones can be far off, and in four salts with nearly degenerate d orbitals Fe's Mössbauer splittings were mostly 1.6 to 3 times too large."}, "notes": ["The gradients are for atoms at rest. Vzz is the tensor's principal value of largest size. A coupling is the size of eQVzz/h, for the isotope's tabulated quadrupole moment Q (Stone, IAEA, INDC(NDS)-0833, 2021). A site's number counts its element's sites in the structure's order.", "The gradients are those of the magnetic state, whose order, uneven filling of the orbitals or slight distortion can give a site a gradient or an asymmetry that the structure's symmetry forbids. Where it makes a site's atoms differ, the largest is given. An NQR line leaves out the hyperfine field of that order, which would split it.", "The remaining notes are on the crystal's structure and ground state.", "r²SCAN can give a metal moments that are too large, or that the real one lacks, and can choose the wrong order."], "caution": "Some of these results are doubtful; see the notes after them.", "values": {"sites": {"Mg": {"Vzz_1e21_V_per_m2": -0.19, "asymmetry": 0.0, "isotope": "25Mg", "quadrupole_coupling_size_MHz": 0.909, "highest_NQR_line_MHz": 0.273}, "Ti": {"Vzz_1e21_V_per_m2": 0.47, "asymmetry": 0.0, "Vzz_axis": "along c", "isotope": "49Ti", "quadrupole_coupling_size_MHz": 2.82, "highest_NQR_line_MHz": 0.605}, "Pd1": {"Vzz_1e21_V_per_m2": -1.05, "asymmetry": 0.0, "isotope": "105Pd", "quadrupole_coupling_size_MHz": 16.7, "highest_NQR_line_MHz": 5.02}, "Pd2": {"Vzz_1e21_V_per_m2": 2.44, "asymmetry": 0.0, "isotope": "105Pd", "quadrupole_coupling_size_MHz": 38.9, "highest_NQR_line_MHz": 11.7}}}, "structure": {"cell": {"a": 2.896, "c": 11.119}, "sites": [["Mg", "1a", 0, 0, 0], ["Ti", "2g", 0, 0, 0.3311], ["Pd", "1d", 0.5, 0.5, 0.5], ["Pd", "2h", 0.5, 0.5, 0.1672]], "relaxed_in": "r²SCAN", "starting_structure": "a calculated one from the Alexandria database"}, "ground_state": {"method": "r²SCAN", "program": "our DFT code", "energy_above_hull_meV_per_atom": 12, "magnetic_order": "antiferromagnetic", "kind_of_order_is_decided_in_this_method": false}, "notes_on_the_results": {"notes": ["At Ti, a coarser mesh of k-points changes the gradient by 5%.", "The gradient at Pd1 and Pd2 is what is left of large parts that cancel. In our repeats of gradients over 0.3 × 10²¹ V/m² that passed our other checks, our DFT code's and VASP's sizes differed by over a quarter at 3 of 36 sites of Pd and 12 of 55 of Pt.", "At Mg, Pd1 and Pd2, a coarser mesh of k-points may change the gradient by up to a quarter, or by 0.04 × 10²¹ V/m² where it is small.", "The remaining notes are on the crystal's structure and ground state.", "The magnetic order is undecided, since the lowest states are too close to rank with confidence."]}, "run_times": {"this_property": ["Our DFT code, r²SCAN single point with electric field gradients, 2 runs (12 atoms, spin-polarised): 19 s (576 k-points) and 45 s (968 k-points) on 16 vCPUs (Intel Xeon)."]}}